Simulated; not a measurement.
{"formula": "Zn2SnSe4", "space_group": "I-42m", "property": "infrared spectrum", "method": {"name": "r²SCAN+rVV10, from the harmonic vibrations at Γ and the Born charges, with the response to a field in r²SCAN", "program": "dft", "known_error": "In our tests of r²SCAN on 200 measured infrared and Raman lines of 41 crystals, half of the frequencies were within 1.6% and nine in ten within 7%, soft ones worst, but no intensity was compared with a measurement."}, "notes": ["By symmetry, the optical modes are 2A1 + 2B1, seen in Raman spectra alone; 3B2 + 5E, seen in both Raman and infrared spectra; and A2, seen in neither.", "Only a few kinds of bond are examined in naming a mode's motion, so it may also stretch others.", "The lines are at their harmonic, transverse frequencies. Stability away from Γ wasn't calculated. Intensities are areas, averaged over directions and for a mole of the formula as it's written. A relative one has the largest as 100, and is null where symmetry forbids the line. Brackets give the direction of the field that is absorbed. Only the main shares of the kinetic energy are given.", "The values leave out spin–orbit coupling.", "The remaining notes are on the crystal's structure and ground state.", "The gap in r²SCAN+rVV10 is typically 20 to 30% too narrow, by our tests.", "With spin–orbit coupling a gap in r²SCAN+rVV10 is usually too narrow, so it needn't be nearer the real one than the gap without."], "values": {"infrared_active_lines": 8, "strongest_line_cm-1": 203, "its_intensity_km_per_mol": 545, "total_intensity_km_per_mol": 1121, "highest_polar_longitudinal_frequency_cm-1": 250, "lines": [{"frequency_cm-1": 73, "symmetry": "E (⊥ c)", "relative_intensity": 1, "raman_active": true, "kinetic_energy": "Se 54%, Zn 31%"}, {"frequency_cm-1": 85, "symmetry": "B1", "relative_intensity": null, "raman_active": true, "kinetic_energy": "Zn 68%, Se 32%"}, {"frequency_cm-1": 88, "symmetry": "E (⊥ c)", "relative_intensity": 0, "raman_active": true, "kinetic_energy": "Se 48%, Zn 35%, Sn 18%"}, {"frequency_cm-1": 114, "symmetry": "B2 (∥ c)", "relative_intensity": 9, "raman_active": true, "kinetic_energy": "Se 60%, Sn 39%"}, {"frequency_cm-1": 139, "symmetry": "A1", "relative_intensity": null, "raman_active": true, "kinetic_energy": "Se 100%"}, {"frequency_cm-1": 177, "symmetry": "A2", "relative_intensity": null, "raman_active": false, "kinetic_energy": "Se 100%", "motion": "stretches Zn–Se"}, {"frequency_cm-1": 194, "symmetry": "E (⊥ c)", "relative_intensity": 1, "raman_active": true, "kinetic_energy": "Zn 62%, Se 37%", "motion": "stretches Zn–Se"}, {"frequency_cm-1": 199, "symmetry": "A1", "relative_intensity": null, "raman_active": true, "kinetic_energy": "Se 100%", "motion": "stretches Sn–Se"}, {"frequency_cm-1": 203, "symmetry": "B2 (∥ c)", "relative_intensity": 39, "raman_active": true, "kinetic_energy": "Zn 75%, Se 24%", "motion": "stretches Zn–Se"}, {"frequency_cm-1": 203, "symmetry": "E (⊥ c)", "relative_intensity": 100, "raman_active": true, "kinetic_energy": "Se 50%, Zn 48%", "motion": "stretches Zn–Se"}, {"frequency_cm-1": 222, "symmetry": "B1", "relative_intensity": null, "raman_active": true, "kinetic_energy": "Se 68%, Zn 32%", "motion": "stretches Zn–Se"}, {"frequency_cm-1": 223, "symmetry": "B2 (∥ c)", "relative_intensity": 25, "raman_active": true, "kinetic_energy": "Se 61%, Sn 38%", "motion": "stretches Sn–Se"}, {"frequency_cm-1": 236, "symmetry": "E (⊥ c)", "relative_intensity": 29, "raman_active": true, "kinetic_energy": "Se 55%, Sn 44%", "motion": "stretches Sn–Se"}]}, "structure": {"cell": {"a": 5.627, "c": 11.143}, "sites": [["Zn", "4d", 0, 0.5, 0.25], ["Sn", "2a", 0, 0, 0], ["Se", "8i", 0.229, 0.229, 0.378]], "relaxed_in": "r²SCAN+rVV10", "starting_structure": "a calculated one, made by putting other elements into a structure from the Materials Project or the Crystallography Open Database and relaxing it with the learned potential PET-OMat"}, "ground_state": {"method": "r²SCAN+rVV10", "program": "dft", "energy_above_hull_meV_per_atom": 25, "magnetic_order": "none"}, "notes_on_the_results": {"notes": ["The Born charges, as means over directions and each element's atoms, are 2.04 for Zn, 3.02 for Sn and −1.77 for Se. A line's dipole needn't follow from the mean Born charges, since their principal values run from −2.22 to −1.06 for Se."]}, "run_times": {"this_property": ["r²SCAN+rVV10 finite-difference Γ-point phonons with their ground state (7 atoms, 147 k-points): 63 s on 16 vCPUs (Intel Xeon).", "r²SCAN DFPT permittivity and Born charges with their ground state (7 atoms, 147 k-points, further k-points of its own for the field's response): 22 s on 16 vCPUs (AMD EPYC).", "Together these used 23 vCPU-minutes."]}}